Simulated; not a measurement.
{"compound": "C12H28GeN2S2Te", "formula": "C12H28GeN2S2Te", "g_per_mol": 464.7, "smiles": "CN(C)CC(C)(C)[S][Ge]1([Te-])[S]C(C)(C)C[N+]1(C)C", "crystal": "The start is a measured structure (at 100 K, Kim et al., 2017, doi:10.1021/acs.inorgchem.6b02697; COD 4345906). As it's used here, it's in P2_1/c and is made of molecules, with 4 C12H28GeN2S2Te in a primitive cell.", "method": "Plane-wave PAW DFT in VASP 6.6.1, at 520 eV, without spin–orbit coupling. rev-vdW-DF2 relaxed the crystal, with its cell and in its starting symmetry unless a mode at Γ proved clearly unstable, and the free molecule. r²SCAN-D4, r²SCAN+rVV10 and, in all but the dearest crystals, PBE0-D4 are single points on those structures. The compound is taken to stay this crystal and to evaporate whole: melting, other crystal forms, the loss of a ligand and decomposition weren't calculated, so a value doesn't show that it can be sublimed. Each molecule is in a cube that keeps it over 9 Å from its images, with a dipole correction. The crystal's k-mesh is 2×2×1 for its energies, in a primitive cell of 7.8×12.4×19.3 Å, and repeats over at least 10.5 Å for its relaxation. PBE0's exact exchange is cut off at 7 Å in both phases. No larger or smaller molecule was tried in the vapour. Its vibrations weren't calculated, so it has no vapour pressure, and the crystal's stability is untested.", "known_errors": ["In a check against measurements, rev-vdW-DF2 met our marks for enthalpies and temperatures, but missed our mark for changes between like compounds. They're mostly halides, carbonyls, cyclopentadienyls and β-diketonates, with no amide or alkoxide. Some vibrations, single points and gases' shapes were redone after its first scores.", "On 69 measured crystals the enthalpy's mean error was 13% in rev-vdW-DF2, 13% in r²SCAN-D4, 19% in r²SCAN+rVV10 and 11% in PBE0-D4, with biases of +8%, +3%, +17% and +3%. Part of that is the measurements', as two of one compound differ by 13% on average, in the 39 that have several. In rev-vdW-DF2 the change between 92 like pairs was off by 14 kJ/mol (81% of its mean size), with the right sign in 40 of the 53 changes of 10 kJ/mol or more.", "On 29, the kelvins at which a measured pressure is reached were off by 8%, 12%, 8% and 12%, in that order of methods, and the pressures by a mean 1.0, 1.6, 1.0 and 1.7 powers of ten. For the 16 metal-organics, hypothetical packings included, log10 of the calculated pressure over the measured one averaged +1.2, +1.9, +0.1 and +2.4, and 9 M(acac)3's entropies of sublimation were 12 to 20% too high, which r²SCAN+rVV10's high enthalpies offset.", "Hypothetical packings were off by 24% in 25 enthalpies and 15% in 6 temperatures, in rev-vdW-DF2. The worst temperature, ZrBr4's, was off by -44%.", "A second DFT program, our DFT code, repeated 44 early crystals' static energies on the same structures. It differed by a mean 1.5% in r²SCAN+rVV10, but was always lower in rev-vdW-DF2: by 4 to 7% for compounds with carbon, and by up to 18% for halides.", "In small crystals, 680 eV (six tested) or finer grids (five) moved the static energies by 0.6% at most. Another 3 Å on the least vacuum and the mesh's least repeat (eleven) moved them by up to 0.3%, or 2% in SbI3. A larger cell for the vibrations moved six crystals' entropies by up to 1.6%, and their lowest optical modes by up to 7%, but in 39 whose first cell had forces of over 0.04 eV/Å it moved the entropy by up to 6%, and in 17 of those a low mode by 10 to 58%. ", "For a random 30 early molecules of over 35 atoms, a longer search of the gas's shapes, from another seed, gained at most 0.6 kJ/mol (0.3% of the static energy). "], "spin": {"net_unpaired_electrons": "0", "about": "No other spin of the crystal's own molecule was calculated."}, "sublimation": [{"change": "C12H28GeN2S2Te, crystal → C12H28GeN2S2Te, gas", "static_energy_kJ_per_mol": {"rev-vdW-DF2": 142.3, "r²SCAN-D4": 126.7, "r²SCAN+rVV10": 144.9, "PBE0-D4": 126.7, "range": "18.2 kJ/mol, 13% of their mean size"}, "enthalpy_at_298_K_kJ_per_mol_guessed_as_2RT_less": {"rev-vdW-DF2": 137.3, "r²SCAN-D4": 121.7, "r²SCAN+rVV10": 140.0, "PBE0-D4": 121.8, "range": "18.3 kJ/mol, 14% of their mean size"}}], "parts_of_the_first_static_energy_kJ_per_mol": {"parting_the_rigid_molecules_in_rev-vdW-DF2": 146.9, "their_relaxing_in_the_gas_in_rev-vdW-DF2": -4.6, "the_D4_term_of_r²SCAN-D4": 76.1, "the_D4_term_of_PBE0-D4": 123.1}, "in_rev-vdW-DF2": {"mean_bonds_Å": {"measured": {"Ge–Te": 2.48, "Ge–S": 2.246, "Ge–N": 2.236}, "relaxed_crystal": {"Ge–Te": 2.516, "Ge–S": 2.276, "Ge–N": 2.245}, "gas": {"Ge–Te": 2.486, "Ge–S": 2.276, "Ge–N": 2.327}}, "crystal": {"density_g_per_cm3": 1.735, "short_contacts_between_molecules_Å": {"Te···H": 2.91, "S···C": 3.5, "C···H": 2.85}, "space_group": "P2_1/c", "hall_symbol": "-P 2ybc", "cell_Å_and_degrees": [7.819, 19.292, 12.482, 90.0, 109.162, 90.0], "fractional_sites": "Te 0.4970 0.8477 0.6083; Ge 0.7001 0.8951 0.7944; S 0.6150 0.9922 0.8676; S 0.9743 0.8480 0.8909; N 0.8590 0.9772 0.7274; N 0.6090 0.8290 0.9135; C 0.9311 0.9484 0.6413; C 0.0073 0.0100 0.8191; C 0.4028 0.0599 0.6744; C 0.6726 0.1232 0.8018; C 0.9502 0.7062 0.8592; C 0.0042 0.7486 0.0561; C 0.7102 0.0259 0.6729; C 0.6017 0.0528 0.7487; C 0.9005 0.7627 0.9305; C 0.4098 0.8214 0.8775; C 0.6734 0.8577 0.0299; C 0.6932 0.7615 0.9037; H 0.8219 0.9204 0.5773; H 0.0424 0.9124 0.6823; H 0.9830 0.9906 0.6001; H 0.0547 0.0569 0.7861; H 0.9606 0.0240 0.8902; H 0.1213 0.9736 0.8497; H 0.3223 0.0811 0.7245; H 0.3466 0.0091 0.6397; H 0.3926 0.0955 0.6031; H 0.6654 0.1609 0.7338; H 0.8129 0.1205 0.8594; H 0.5894 0.1435 0.8509; H 0.0975 0.7055 0.8754; H 0.8808 0.7151 0.7681; H 0.9108 0.6548 0.8826; H 0.9608 0.6982 0.0803; H 0.9805 0.7881 0.1129; H 0.1510 0.7456 0.0711; H 0.6176 0.9978 0.6000; H 0.7637 0.0711 0.6389; H 0.3598 0.8003 0.7909; H 0.3493 0.8728 0.8782; H 0.3727 0.7869 0.9371; H 0.6583 0.8182 0.0905; H 0.5915 0.9035 0.0333; H 0.8157 0.8733 0.0515; H 0.6277 0.7451 0.8149; H 0.6601 0.7234 0.9605"}, "gas": {"C12H28GeN2S2Te": {"search": "The learned potential OrbMol-v2 relaxed 32 shaken starts, with any groups turned, and no other isomer tried. DFT relaxed the shape that it has in the crystal's start, and the potential's lowest. The first ended lower, by 0.4 kJ/mol.", "dipole_D": 3.97, "structure_Å": "Te -1.368 -1.734 0.073; Ge 0.171 0.217 -0.009; S 1.459 0.688 -1.826; S 0.402 1.672 1.726; N 2.155 -0.787 0.677; N -1.296 1.876 -0.723; C 1.937 -1.650 1.854; C 3.213 0.200 0.967; C 1.879 -1.815 -2.929; C 3.891 -0.466 -2.291; C -2.082 1.557 2.940; C -1.270 3.791 2.150; C 2.449 -1.613 -0.510; C 2.470 -0.871 -1.874; C -1.347 2.295 1.813; C -2.132 1.402 -1.843; C -0.598 3.117 -1.108; C -2.119 2.031 0.492; H 1.111 -2.343 1.641; H 1.657 -1.018 2.708; H 2.857 -2.213 2.096; H 4.193 -0.305 1.063; H 3.254 0.948 0.166; H 2.979 0.706 1.914; H 1.915 -1.352 -3.926; H 0.834 -2.060 -2.689; H 2.462 -2.753 -2.964; H 4.511 -1.371 -2.416; H 4.377 0.187 -1.554; H 3.870 0.065 -3.255; H -1.600 1.751 3.909; H -2.085 0.472 2.756; H -3.129 1.907 3.000; H -2.288 4.190 2.297; H -0.779 4.376 1.361; H -0.709 3.944 3.085; H 1.657 -2.377 -0.537; H 3.423 -2.127 -0.371; H -2.603 0.450 -1.560; H -1.488 1.232 -2.717; H -2.905 2.153 -2.094; H -1.321 3.947 -1.217; H -0.091 2.957 -2.069; H 0.152 3.372 -0.349; H -2.675 1.086 0.592; H -2.852 2.851 0.341"}}}, "run_times": ["r²SCAN single point on a molecule, to choose its spin, in VASP (46 atoms): 48 s on 16 vCPUs (Intel Xeon).", "rev-vdW-DF2 relaxation of a crystal and its cell in VASP (184 atoms): 1,259 s on 16 vCPUs (Intel Xeon).", "single points on a crystal, up to r²SCAN+rVV10, in VASP (184 atoms): 905 s on 16 vCPUs (AMD EPYC).", "single points on a crystal, up to PBE0, in VASP (184 atoms): 2,761 s on 32 vCPUs (Intel Xeon).", "rev-vdW-DF2 single point on a molecule in its crystal's shape, in VASP (46 atoms): 87 s on 16 vCPUs (Intel Xeon).", "a search of a molecule's shapes, with the learned potential OrbMol-v2 (46 atoms): 88 s on 8 vCPUs (Intel Xeon).", "rev-vdW-DF2 relaxation of a molecule in VASP, 2 runs (46 atoms): 377 to 549 s each on 16 vCPUs (AMD EPYC).", "single points on a molecule, up to r²SCAN+rVV10, in VASP (46 atoms): 635 s on 16 vCPUs (AMD EPYC).", "single points on a molecule, up to PBE0, in VASP (46 atoms): 235 s on 16 vCPUs (Intel Xeon)."]}